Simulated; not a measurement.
{"formula": "Dy6Ni2Sn", "space_group": "Immm", "property": "plasma frequency and Fermi velocity", "method": {"name": "r²SCAN", "program": "Our DFT code and BoltzTraP2 26.3.1", "known_error": "In our tests on 28 metals, its plasma frequencies missed the measured ones by 13% in the median and were mostly too high, most of all in the magnets Fe and FeSn, at 1.7 and 2.6 times the measured."}, "notes": ["BoltzTraP2 interpolated the bands from 591 irreducible k-points. The sums over the Fermi surface are at 300 K, without spin–orbit coupling. The plasma frequency is Drude's, unscreened. All electrons are taken to have one mean free path λ, which isn't calculated. Correlations that make electrons heavier are left out.", "The remaining notes are on the crystal's structure and ground state.", "Dy is calculated as trivalent, with its 4f electrons held in the core, so their moment and levels are left out. Its PAW file is pslibrary's, regenerated with an added f projector that was set by agreement with VASP.", "The ground state's values with spin–orbit coupling are our DFT code's without it, plus the changes that VASP finds in r²SCAN, since our DFT code can't add it with our PAW files that hold 4f electrons in the core."], "values": {"plasma_frequency_eV": 1.71, "rms_fermi_velocity_1e5_m_per_s": 1.81, "resistivity_times_mean_free_path_1e-16_ohm_m2": 33.6, "lowest_plasma_frequency_eV": 1.54, "highest_plasma_frequency_eV": 1.8, "resistivity_times_mean_free_path_along_best_axis_1e-16_ohm_m2": 29.7, "resistivity_times_mean_free_path_along_worst_axis_1e-16_ohm_m2": 38.9}, "structure": {"cell": {"a": 9.252, "b": 9.707, "c": 10.083}, "sites": [["Dy", "8l", 0, 0.2945, 0.2292], ["Dy", "8m", 0.1907, 0, 0.1739], ["Dy", "8n", 0.2949, 0.319, 0], ["Ni", "4g", 0, 0.1461, 0], ["Ni", "4i", 0, 0, 0.3753], ["Sn", "2b", 0, 0.5, 0.5], ["Sn", "2d", 0.5, 0, 0.5]], "relaxed_in": "r²SCAN", "starting_structure": "a calculated one from the Materials Project"}, "ground_state": {"method": "r²SCAN", "program": "our DFT code", "energy_above_hull_meV_per_atom": 37, "magnetic_order_without_4f_moments": "none"}, "notes_on_the_results": {"notes": ["The plasma frequency is 1.80 eV along a, 1.77 along c and 1.54 along b, with a root mean square of 1.71. On their own k-mesh, these sums have 0.86 states per eV and atom at the Fermi level.", "The resistivity times λ is 29.7 × 10⁻¹⁶ Ω m² along c, 33.3 along a and 38.9 along b, with a harmonic mean of 33.6."]}, "run_times": {"this_property": ["Our DFT code, r²SCAN single point with band energies, 7 runs (18 atoms, 96 k-points): from 17 s (bands at 38 k-points) to 96 s (bands at 591 k-points) on 16 vCPUs (AMD EPYC), summing to 6.4 min.", "BoltzTraP2, band interpolation and Boltzmann transport, 4 runs (18 atoms, 10 bands): from 4 s (216 irreducible k-points) to 6 s (591 irreducible k-points) on 4 vCPUs (AMD EPYC), summing to 20 s.", "Together these used 1.7 vCPU-hours."]}}